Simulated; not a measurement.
{"formula": "SrIrSiO6", "space_group": "P312", "property": "altermagnetism and spin splitting", "method": {"name": "r²SCAN", "program": "dft", "known_error": "Its classing of a given order agreed with a second analysis for all 137 antiferromagnets in our tests, so it is as sure as the calculated order and structure."}, "notes": ["These values belong to the calculated collinear order, which may well not be the real one, and another order would have others.", "The values leave out spin–orbit coupling.", "The remaining notes are on the crystal's structure and ground state.", "The magnetic orders were compared without spin–orbit coupling, which is strong on Ir, and can change which is lowest.", "r²SCAN can choose the wrong magnetic order, or give one to a crystal that really has none."], "caution": "The crystal's structure or ground state is in some doubt; see the notes after the results.", "structure": {"cell": {"a": 4.951, "c": 5.405}, "sites": [["Sr", "1a", 0, 0, 0], ["Ir", "1d", "1/3", "2/3", 0.5], ["Si", "1f", "2/3", "1/3", 0.5], ["O", "6l", 0.386, 0.0212, 0.3124]], "relaxed_in": "r²SCAN", "starting_structure": "a calculated one from the Alexandria database"}, "values": {"is_altermagnet": false, "largest_spin_moment_within_a_sphere_μB": 1.08}, "ground_state": {"method": "r²SCAN", "program": "dft", "energy_above_hull_meV_per_atom": 76, "magnetic_order": "antiferromagnetic"}, "notes_on_the_results": {"notes": ["In the calculated order, spins are opposed in 2/3 of the Ir–Ir pairs at 4.95 Å and in none at 5.40 Å. The real crystal's pattern can be another.", "It isn't an altermagnet, since a translation takes one spin's atoms to the other's, which makes the two spins' bands the same at every k-point. None of the orders that were searched is one.", "The remaining notes are on the crystal's structure and ground state.", "Without a U, the gap in r²SCAN of a compound with moments on an open d shell can be several times too narrow."]}}